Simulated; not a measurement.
{"material": "amorphous Hf₀.₈Y₀.₂O₁.₉ on 4H-SiC", "family": "amorphous insulators on GaN and silicon carbide", "design": {"channel": "4H-SiC", "host": "Hf", "guest": "Y", "share": 0.2, "nitrogen": 0}, "what": "one periodic stack of amorphous Hf₀.₈Y₀.₂O₁.₉ and 4H-SiC(0001), with two interfaces", "formula": "Hf24Y6C120H24O69Si120", "method": "Quenched from the melt with the learned potential PET-MAD, and partly relaxed in r²SCAN with the channel's inner planes held. The barriers use this stack's line-up, HSE06 edges for the channel, and dielectric-dependent PBE0 edges for the vibrating glass. The channel is two mirrored halves, whose backs are capped with hydrogen and face each other across a gap.", "check_against_measurements": {"summary": "Barriers for holes were compared with 18 photoemission values from three groups, mostly of simple oxides on GaN. A change of insulator within one group's values was 0.63 eV off, against 1.03 eV for predicting no change, but among the metal oxides alone it was hardly better than predicting no change. Barriers for electrons failed the same check (1.6 eV off, no better than no change), and oxynitrides, the interface's own dipole and the other properties are unchecked.", "properties": {"barrier for holes": {"bar": "missed, with an error in a change of 0.63 eV, where 0.5 was allowed and predicting no change gives 1.03", "least_change_taken_as_resolved": "0.65 eV"}}, "failed": {"barrier for electrons": "an error in a change of 1.63 eV, against a bar of 0.50 and 1.60 for predicting no change"}}, "known_limit": "Against 12 measured cases on GaN and SiC, ten of this method's conduction edges were within about 0.8 eV, as often high as low. MgO's was about 3 eV too low, and that of an oxide of Al and Ti 1.5 eV too high. So a change in the barrier for electrons between insulators was no better than predicting none.", "caveats": ["By our own rule, a cell is partly crystallised if its cations' strongest Bragg peak is over half a perfect crystal's. Glassy ones have 0.15 to 0.4 of it, and some lie between.", "The hybrid's gaps of these glasses can miss those of real films by about 2 eV either way. Silica's is 9.9 eV against a measured 8.9 (Afanas'ev and Stesmans, 2000), and MgO's barriers on GaN are 2.3 eV for holes and 0.1 for electrons, against a measured 1.2 and 2.8 (Supardan and colleagues, 2019)."], "against_photoemission": "This very pair wasn't compared. In the check's HfO₂ on 4H-SiC, the insulator's conduction edge over the channel's valence edge is 0.23 eV above one group's measured value, and the barrier for holes is 0.57 eV above one group's measured value. This design may miss by another amount.", "quench_ps": 13.8, "partly_crystallised": false, "strongest_bragg_peak_of_the_cations": 0.496, "barriers_ev": {"electrons": 0.717, "holes": 2.409}, "r2scan_gap_at_one_k_point_ev": 2.696, "largest_force_left_ev_angstrom": 0.1, "structure_from_learned_potential": {"lattice_angstrom": [[9.228, 5.328, 0.0], [-9.228, 5.328, 0.0], [0.0, 0.0, 43.682]], "sites_fractional": [["Si", 0.9973, 0.4984, 0.6284], ["Si", 0.1611, 0.8312, 0.6268], ["Si", 0.9986, 0.9967, 0.6276], ["Si", 0.1646, 0.3334, 0.6273], ["Si", 0.33, 0.6668, 0.6273], ["Si", 0.3323, 0.1684, 0.6277], ["Si", 0.4975, 0.5044, 0.6275], ["Si", 0.666, 0.836, 0.628], ["Si", 0.4989, 0.9995, 0.6281], ["Si", 0.6615, 0.3341, 0.6286], ["Si", 0.8311, 0.6654, 0.6281], ["Si", 0.8326, 0.1699, 0.6271], ["C", 0.1625, 0.6661, 0.6133], ["C", 0.3315, 0.9998, 0.614], ["C", 0.1651, 0.1652, 0.6139], ["C", 0.3309, 0.5002, 0.6128], ["C", 0.4993, 0.8347, 0.6132], ["C", 0.4974, 0.3354, 0.6135], ["C", 0.6659, 0.6687, 0.6138], ["C", 0.8338, 0.0022, 0.6136], ["C", 0.6641, 0.1678, 0.614], ["C", 0.8299, 0.4981, 0.6141], ["C", 0.9967, 0.8316, 0.6126], ["C", 0.9984, 0.3337, 0.6127], ["Si", 0.1656, 0.6663, 0.5699], ["Si", 0.3331, 0.9999, 0.57], ["Si", 0.1664, 0.1663, 0.57], ["Si", 0.333, 0.5, 0.5698], ["Si", 0.5, 0.8337, 0.5699], ["Si", 0.4996, 0.3338, 0.5699], ["Si", 0.6665, 0.6671, 0.5701], ["Si", 0.8335, 0.0004, 0.57], ["Si", 0.6662, 0.167, 0.5701], ["Si", 0.8326, 0.4994, 0.5703], ["Si", 0.9992, 0.8329, 0.5696], ["Si", 0.9997, 0.3335, 0.5697], ["C", 0.1667, 0.5, 0.5554], ["C", 0.3333, 0.8333, 0.5554], ["C", 0.1667, 1.0, 0.5554], ["C", 0.3333, 0.3333, 0.5554], ["C", 0.5, 0.6667, 0.5554], ["C", 0.5, 0.1667, 0.5554], ["C", 0.6667, 0.5, 0.5554], ["C", 0.8333, 0.8333, 0.5554], ["C", 0.6667, 1.0, 0.5554], ["C", 0.8333, 0.3333, 0.5554], ["C", 0.0, 0.6667, 0.5554], ["C", 0.0, 0.1667, 0.5554], ["Si", 0.1667, 0.5, 0.5121], ["Si", 0.3333, 0.8333, 0.5121], ["Si", 0.1667, 1.0, 0.5121], ["Si", 0.3333, 0.3333, 0.5121], ["Si", 0.5, 0.6667, 0.5121], ["Si", 0.5, 0.1667, 0.5121], ["Si", 0.6667, 0.5, 0.5121], ["Si", 0.8333, 0.8333, 0.5121], ["Si", 0.6667, 1.0, 0.5121], ["Si", 0.8333, 0.3333, 0.5121], ["Si", 0.0, 0.6667, 0.5121], ["Si", 0.0, 0.1667, 0.5121], ["C", 0.1667, 0.6667, 0.4976], ["C", 0.3333, 0.0, 0.4976], ["C", 0.1667, 0.1667, 0.4976], ["C", 0.3333, 0.5, 0.4976], ["C", 0.5, 0.8333, 0.4976], ["C", 0.5, 0.3333, 0.4976], ["C", 0.6667, 0.6667, 0.4976], ["C", 0.8333, 0.0, 0.4976], ["C", 0.6667, 0.1667, 0.4976], ["C", 0.8333, 0.5, 0.4976], ["C", 0.0, 0.8333, 0.4976], ["C", 0.0, 0.3333, 0.4976], ["Si", 0.1667, 0.6667, 0.4544], ["Si", 0.3333, 0.0, 0.4544], ["Si", 0.1667, 0.1667, 0.4544], ["Si", 0.3333, 0.5, 0.4544], ["Si", 0.5, 0.8333, 0.4544], ["Si", 0.5, 0.3333, 0.4544], ["Si", 0.6667, 0.6667, 0.4544], ["Si", 0.8333, 0.0, 0.4544], ["Si", 0.6667, 0.1667, 0.4544], ["Si", 0.8333, 0.5, 0.4544], ["Si", 0.0, 0.8333, 0.4544], ["Si", 0.0, 0.3333, 0.4544], ["C", 1.0, 0.5, 0.4401], ["C", 0.1667, 0.8333, 0.4401], ["C", 0.0, 0.0, 0.4401], ["C", 0.1667, 0.3333, 0.4401], ["C", 0.3333, 0.6667, 0.4401], ["C", 0.3333, 0.1667, 0.4401], ["C", 0.5, 0.5, 0.4401], ["C", 0.6667, 0.8333, 0.4401], ["C", 0.5, 1.0, 0.4401], ["C", 0.6667, 0.3333, 0.4401], ["C", 0.8333, 0.6667, 0.4401], ["C", 0.8333, 0.1667, 0.4401], ["Si", 1.0, 0.5, 0.3968], ["Si", 0.1667, 0.8333, 0.3968], ["Si", 0.0, 0.0, 0.3968], ["Si", 0.1667, 0.3333, 0.3968], ["Si", 0.3333, 0.6667, 0.3968], ["Si", 0.3333, 0.1667, 0.3968], ["Si", 0.5, 0.5, 0.3968], ["Si", 0.6667, 0.8333, 0.3968], ["Si", 0.5, 1.0, 0.3968], ["Si", 0.6667, 0.3333, 0.3968], ["Si", 0.8333, 0.6667, 0.3968], ["Si", 0.8333, 0.1667, 0.3968], ["C", 0.1667, 0.6667, 0.3824], ["C", 0.3333, 0.0, 0.3824], ["C", 0.1667, 0.1667, 0.3824], ["C", 0.3333, 0.5, 0.3824], ["C", 0.5, 0.8333, 0.3824], ["C", 0.5, 0.3333, 0.3824], ["C", 0.6667, 0.6667, 0.3824], ["C", 0.8333, 0.0, 0.3824], ["C", 0.6667, 0.1667, 0.3824], ["C", 0.8333, 0.5, 0.3824], ["C", 0.0, 0.8333, 0.3824], ["C", 0.0, 0.3333, 0.3824], ["H", 0.1667, 0.6667, 0.3579], ["H", 0.3333, 0.0, 0.3579], ["H", 0.1667, 0.1667, 0.3579], ["H", 0.3333, 0.5, 0.3579], ["H", 0.5, 0.8333, 0.3579], ["H", 0.5, 0.3333, 0.3579], ["H", 0.6667, 0.6667, 0.3579], ["H", 0.8333, 0.0, 0.3579], ["H", 0.6667, 0.1667, 0.3579], ["H", 0.8333, 0.5, 0.3579], ["H", 0.0, 0.8333, 0.3579], ["H", 0.0, 0.3333, 0.3579], ["Si", 0.0039, 0.5017, 0.9997], ["Si", 0.1687, 0.8355, 0.9991], ["Si", 0.0019, 0.0001, 0.9993], ["Si", 0.1676, 0.3352, 0.0002], ["Si", 0.3391, 0.6712, 0.998], ["Si", 0.3357, 0.1689, 0.9998], ["Si", 0.5017, 0.5013, 0.9997], ["Si", 0.6701, 0.8345, 0.9997], ["Si", 0.5038, 0.0005, 0.9995], ["Si", 0.6678, 0.3344, 0.9994], ["Si", 0.8357, 0.6684, 0.9996], ["Si", 0.8356, 0.1694, 0.9999], ["C", 0.1709, 0.6699, 0.0133], ["C", 0.3366, 0.0018, 0.0133], ["C", 0.1686, 0.1671, 0.014], ["C", 0.3351, 0.503, 0.0135], ["C", 0.5035, 0.8356, 0.0142], ["C", 0.5014, 0.334, 0.0142], ["C", 0.6686, 0.6676, 0.0141], ["C", 0.8366, 0.0018, 0.0137], ["C", 0.6674, 0.1677, 0.0141], ["C", 0.8349, 0.5005, 0.0136], ["C", 0.0027, 0.8349, 0.0142], ["C", 0.0016, 0.3349, 0.0146], ["Si", 0.1677, 0.6673, 0.057], ["Si", 0.334, 0.0003, 0.0572], ["Si", 0.1669, 0.1666, 0.0574], ["Si", 0.3336, 0.5009, 0.0571], ["Si", 0.5004, 0.8337, 0.0574], ["Si", 0.5001, 0.3333, 0.0575], ["Si", 0.6669, 0.6668, 0.0574], ["Si", 0.834, 0.0003, 0.0573], ["Si", 0.6665, 0.1667, 0.0574], ["Si", 0.8334, 0.5, 0.0572], ["Si", 0.0005, 0.8336, 0.0574], ["Si", 0.0002, 0.3336, 0.0576], ["C", 0.1667, 0.5, 0.0719], ["C", 0.3333, 0.8333, 0.0719], ["C", 0.1667, 1.0, 0.0719], ["C", 0.3333, 0.3333, 0.0719], ["C", 0.5, 0.6667, 0.0719], ["C", 0.5, 0.1667, 0.0719], ["C", 0.6667, 0.5, 0.0719], ["C", 0.8333, 0.8333, 0.0719], ["C", 0.6667, 1.0, 0.0719], ["C", 0.8333, 0.3333, 0.0719], ["C", 0.0, 0.6667, 0.0719], ["C", 0.0, 0.1667, 0.0719], ["Si", 0.1667, 0.5, 0.1153], ["Si", 0.3333, 0.8333, 0.1153], ["Si", 0.1667, 1.0, 0.1153], ["Si", 0.3333, 0.3333, 0.1153], ["Si", 0.5, 0.6667, 0.1153], ["Si", 0.5, 0.1667, 0.1153], ["Si", 0.6667, 0.5, 0.1153], ["Si", 0.8333, 0.8333, 0.1153], ["Si", 0.6667, 1.0, 0.1153], ["Si", 0.8333, 0.3333, 0.1153], ["Si", 0.0, 0.6667, 0.1153], ["Si", 0.0, 0.1667, 0.1153], ["C", 0.1667, 0.6667, 0.1297], ["C", 0.3333, 0.0, 0.1297], ["C", 0.1667, 0.1667, 0.1297], ["C", 0.3333, 0.5, 0.1297], ["C", 0.5, 0.8333, 0.1297], ["C", 0.5, 0.3333, 0.1297], ["C", 0.6667, 0.6667, 0.1297], ["C", 0.8333, 0.0, 0.1297], ["C", 0.6667, 0.1667, 0.1297], ["C", 0.8333, 0.5, 0.1297], ["C", 0.0, 0.8333, 0.1297], ["C", 0.0, 0.3333, 0.1297], ["Si", 0.1667, 0.6667, 0.1729], ["Si", 0.3333, 0.0, 0.1729], ["Si", 0.1667, 0.1667, 0.1729], ["Si", 0.3333, 0.5, 0.1729], ["Si", 0.5, 0.8333, 0.1729], ["Si", 0.5, 0.3333, 0.1729], ["Si", 0.6667, 0.6667, 0.1729], ["Si", 0.8333, 0.0, 0.1729], ["Si", 0.6667, 0.1667, 0.1729], ["Si", 0.8333, 0.5, 0.1729], ["Si", 0.0, 0.8333, 0.1729], ["Si", 0.0, 0.3333, 0.1729], ["C", 1.0, 0.5, 0.1872], ["C", 0.1667, 0.8333, 0.1872], ["C", 0.0, 0.0, 0.1872], ["C", 0.1667, 0.3333, 0.1872], ["C", 0.3333, 0.6667, 0.1872], ["C", 0.3333, 0.1667, 0.1872], ["C", 0.5, 0.5, 0.1872], ["C", 0.6667, 0.8333, 0.1872], ["C", 0.5, 1.0, 0.1872], ["C", 0.6667, 0.3333, 0.1872], ["C", 0.8333, 0.6667, 0.1872], ["C", 0.8333, 0.1667, 0.1872], ["Si", 1.0, 0.5, 0.2306], ["Si", 0.1667, 0.8333, 0.2306], ["Si", 0.0, 0.0, 0.2306], ["Si", 0.1667, 0.3333, 0.2306], ["Si", 0.3333, 0.6667, 0.2306], ["Si", 0.3333, 0.1667, 0.2306], ["Si", 0.5, 0.5, 0.2306], ["Si", 0.6667, 0.8333, 0.2306], ["Si", 0.5, 1.0, 0.2306], ["Si", 0.6667, 0.3333, 0.2306], ["Si", 0.8333, 0.6667, 0.2306], ["Si", 0.8333, 0.1667, 0.2306], ["C", 0.1667, 0.6667, 0.245], ["C", 0.3333, 0.0, 0.245], ["C", 0.1667, 0.1667, 0.245], ["C", 0.3333, 0.5, 0.245], ["C", 0.5, 0.8333, 0.245], ["C", 0.5, 0.3333, 0.245], ["C", 0.6667, 0.6667, 0.245], ["C", 0.8333, 0.0, 0.245], ["C", 0.6667, 0.1667, 0.245], ["C", 0.8333, 0.5, 0.245], ["C", 0.0, 0.8333, 0.245], ["C", 0.0, 0.3333, 0.245], ["H", 0.1667, 0.6667, 0.2695], ["H", 0.3333, 0.0, 0.2695], ["H", 0.1667, 0.1667, 0.2695], ["H", 0.3333, 0.5, 0.2695], ["H", 0.5, 0.8333, 0.2695], ["H", 0.5, 0.3333, 0.2695], ["H", 0.6667, 0.6667, 0.2695], ["H", 0.8333, 0.0, 0.2695], ["H", 0.6667, 0.1667, 0.2695], ["H", 0.8333, 0.5, 0.2695], ["H", 0.0, 0.8333, 0.2695], ["H", 0.0, 0.3333, 0.2695], ["O", 0.5044, 0.9969, 0.9603], ["O", 0.5034, 0.4914, 0.9628], ["O", 0.8605, 0.3449, 0.9054], ["O", 0.5071, 0.6845, 0.7465], ["O", 0.1637, 0.9426, 0.7229], ["O", 0.052, 0.2011, 0.8993], ["O", 0.36, 0.6899, 0.9607], ["O", 0.241, 0.5423, 0.8382], ["O", 0.2502, 0.1122, 0.7853], ["Hf", 0.4875, 0.3601, 0.694], ["O", 0.9973, 0.4877, 0.6656], ["O", 0.4954, 0.0023, 0.6666], ["O", 0.6589, 0.5146, 0.904], ["O", 0.1581, 0.3309, 0.6645], ["Hf", 0.541, 0.0479, 0.8081], ["Y", 0.858, 0.0271, 0.8757], ["Hf", 0.5255, 0.8252, 0.9324], ["O", 0.0135, 0.504, 0.9627], ["O", 0.1614, 0.3239, 0.9631], ["O", 0.2033, 0.7707, 0.8433], ["O", 0.2767, 0.253, 0.839], ["O", 0.5007, 0.8916, 0.8382], ["O", 0.6671, 0.8348, 0.9624], ["O", 0.827, 0.1751, 0.9631], ["O", 0.5192, 0.7225, 0.8926], ["Y", 0.7245, 0.8696, 0.7611], ["O", 0.6426, 0.3286, 0.6667], ["O", 0.4624, 0.1579, 0.7195], ["Hf", 0.2317, 0.9577, 0.8218], ["O", 0.9305, 0.0459, 0.7815], ["O", 0.9909, 0.9801, 0.6658], ["O", 0.3305, 0.324, 0.9075], ["O", 0.3431, 0.8457, 0.7199], ["O", 0.9765, 0.1938, 0.718], ["Hf", 0.0623, 0.3887, 0.6955], ["O", 0.3565, 0.9431, 0.7849], ["O", 0.2063, 0.5314, 0.8944], ["O", 0.7581, 0.8271, 0.8422], ["Y", 0.4775, 0.7615, 0.7001], ["Hf", 0.4903, 0.3612, 0.8279], ["O", 0.144, 0.3432, 0.7817], ["Hf", 0.4263, 0.2477, 0.7602], ["O", 0.4602, 0.4961, 0.8564], ["O", 0.8631, 0.3559, 0.7295], ["O", 0.1735, 0.8497, 0.9612], ["O", 0.51, 0.1755, 0.9143], ["Hf", 0.1191, 0.5898, 0.8105], ["O", 0.1628, 0.9994, 0.9129], ["O", 0.0091, 0.9994, 0.9611], ["O", 0.3413, 0.1712, 0.6664], ["Hf", 0.3546, 0.7328, 0.8662], ["O", 0.065, 0.755, 0.7948], ["O", 0.9949, 0.6703, 0.7309], ["O", 0.5856, 0.2745, 0.7894], ["O", 0.6589, 0.3271, 0.9614], ["Hf", 0.9738, 0.7945, 0.6977], ["O", 0.6721, 0.8499, 0.6656], ["Y", 0.9107, 0.2444, 0.7669], ["O", 0.6928, 0.0614, 0.7813], ["O", 0.9288, 0.4411, 0.7941], ["Hf", 0.7088, 0.194, 0.9303], ["O", 0.628, 0.4243, 0.7286], ["O", 0.7819, 0.7042, 0.7783], ["O", 0.0491, 0.9563, 0.8309], ["O", 0.8377, 0.8313, 0.8997], ["Hf", 0.1929, 0.7992, 0.7524], ["Hf", 0.1024, 0.1634, 0.8072], ["O", 0.1528, 0.84, 0.6652], ["Hf", 0.8498, 0.0156, 0.6928], ["O", 0.431, 0.1262, 0.8356], ["Hf", 0.3322, 0.9921, 0.9301], ["Hf", 0.3224, 0.9884, 0.6921], ["Hf", 0.8656, 0.7521, 0.8183], ["Hf", 0.3256, 0.4993, 0.7572], ["O", 0.3352, 0.1695, 0.9609], ["O", 0.6866, 0.0175, 0.9082], ["O", 0.3637, 0.8508, 0.9052], ["Y", 0.6845, 0.2002, 0.702], ["O", 0.6773, 0.9858, 0.7183], ["O", 0.3528, 0.3479, 0.7298], ["O", 0.2321, 0.642, 0.7726], ["O", 0.0199, 0.22, 0.843], ["O", 0.8313, 0.1731, 0.6656], ["Hf", 0.5184, 0.3687, 0.9308], ["Hf", 0.0382, 0.5178, 0.9185], ["O", 0.8411, 0.6687, 0.6654], ["O", 0.8504, 0.8588, 0.7193], ["Hf", 0.1571, 0.1807, 0.934], ["O", 0.0158, 0.6802, 0.9071], ["O", 0.4988, 0.5077, 0.6655], ["Y", 0.8105, 0.5077, 0.759], ["O", 0.2311, 0.5183, 0.7198], ["O", 0.8462, 0.6804, 0.9627], ["Hf", 0.6529, 0.6504, 0.8747], ["O", 0.3298, 0.6689, 0.6638], ["Hf", 0.9689, 0.8114, 0.9297], ["O", 0.7204, 0.5584, 0.8374], ["O", 0.4413, 0.4164, 0.7876], ["Hf", 0.2162, 0.363, 0.8696]]}, "structure_after_r2scan": {"lattice_angstrom": [[9.228, 5.328, 0.0], [-9.228, 5.328, 0.0], [0.0, 0.0, 43.682]], "sites_fractional": [["Si", 0.9974, 0.4975, 0.6282], ["Si", 0.1607, 0.8298, 0.6266], ["Si", 0.9985, 0.9955, 0.6275], ["Si", 0.164, 0.3323, 0.6273], ["Si", 0.3299, 0.6655, 0.6274], ["Si", 0.3319, 0.167, 0.6277], ["Si", 0.4973, 0.5027, 0.6276], ["Si", 0.6657, 0.8343, 0.6278], ["Si", 0.4988, 0.9979, 0.628], ["Si", 0.6618, 0.3327, 0.6284], ["Si", 0.8311, 0.664, 0.6279], ["Si", 0.8326, 0.1686, 0.6271], ["C", 0.1628, 0.6653, 0.6132], ["C", 0.3313, 0.9987, 0.614], ["C", 0.1649, 0.1645, 0.6139], ["C", 0.3308, 0.499, 0.613], ["C", 0.499, 0.8332, 0.6132], ["C", 0.4973, 0.3342, 0.6135], ["C", 0.6657, 0.6673, 0.6138], ["C", 0.8336, 0.001, 0.6136], ["C", 0.6642, 0.1665, 0.614], ["C", 0.83, 0.4972, 0.6139], ["C", 0.9965, 0.8306, 0.6125], ["C", 0.9982, 0.3327, 0.6127], ["Si", 0.1657, 0.6661, 0.5699], ["Si", 0.333, 0.9996, 0.57], ["Si", 0.1664, 0.1662, 0.5701], ["Si", 0.3329, 0.4997, 0.5699], ["Si", 0.4999, 0.8334, 0.57], ["Si", 0.4995, 0.3336, 0.57], ["Si", 0.6664, 0.6668, 0.5701], ["Si", 0.8335, 0.0003, 0.57], ["Si", 0.6663, 0.1667, 0.5701], ["Si", 0.8326, 0.4992, 0.5703], ["Si", 0.9992, 0.8326, 0.5696], ["Si", 0.9997, 0.3333, 0.5697], ["C", 0.1667, 0.5, 0.5554], ["C", 0.3333, 0.8333, 0.5554], ["C", 0.1667, 1.0, 0.5554], ["C", 0.3333, 0.3333, 0.5554], ["C", 0.5, 0.6667, 0.5554], ["C", 0.5, 0.1667, 0.5554], ["C", 0.6667, 0.5, 0.5554], ["C", 0.8333, 0.8333, 0.5554], ["C", 0.6667, 1.0, 0.5554], ["C", 0.8333, 0.3333, 0.5554], ["C", 0.0, 0.6667, 0.5554], ["C", 0.0, 0.1667, 0.5554], ["Si", 0.1667, 0.5, 0.5121], ["Si", 0.3333, 0.8333, 0.5121], ["Si", 0.1667, 1.0, 0.5121], ["Si", 0.3333, 0.3333, 0.5121], ["Si", 0.5, 0.6667, 0.5121], ["Si", 0.5, 0.1667, 0.5121], ["Si", 0.6667, 0.5, 0.5121], ["Si", 0.8333, 0.8333, 0.5121], ["Si", 0.6667, 1.0, 0.5121], ["Si", 0.8333, 0.3333, 0.5121], ["Si", 0.0, 0.6667, 0.5121], ["Si", 0.0, 0.1667, 0.5121], ["C", 0.1667, 0.6667, 0.4976], ["C", 0.3333, 0.0, 0.4976], ["C", 0.1667, 0.1667, 0.4976], ["C", 0.3333, 0.5, 0.4976], ["C", 0.5, 0.8333, 0.4976], ["C", 0.5, 0.3333, 0.4976], ["C", 0.6667, 0.6667, 0.4976], ["C", 0.8333, 0.0, 0.4976], ["C", 0.6667, 0.1667, 0.4976], ["C", 0.8333, 0.5, 0.4976], ["C", 0.0, 0.8333, 0.4976], ["C", 0.0, 0.3333, 0.4976], ["Si", 0.1667, 0.6667, 0.4544], ["Si", 0.3333, 0.0, 0.4544], ["Si", 0.1667, 0.1667, 0.4544], ["Si", 0.3333, 0.5, 0.4544], ["Si", 0.5, 0.8333, 0.4544], ["Si", 0.5, 0.3333, 0.4544], ["Si", 0.6667, 0.6667, 0.4544], ["Si", 0.8333, 0.0, 0.4544], ["Si", 0.6667, 0.1667, 0.4544], ["Si", 0.8333, 0.5, 0.4544], ["Si", 0.0, 0.8333, 0.4544], ["Si", 0.0, 0.3333, 0.4544], ["C", 1.0, 0.5, 0.4401], ["C", 0.1667, 0.8333, 0.4401], ["C", 0.0, 0.0, 0.4401], ["C", 0.1667, 0.3333, 0.4401], ["C", 0.3333, 0.6667, 0.4401], ["C", 0.3333, 0.1667, 0.4401], ["C", 0.5, 0.5, 0.4401], ["C", 0.6667, 0.8333, 0.4401], ["C", 0.5, 1.0, 0.4401], ["C", 0.6667, 0.3333, 0.4401], ["C", 0.8333, 0.6667, 0.4401], ["C", 0.8333, 0.1667, 0.4401], ["Si", 1.0, 0.5, 0.3968], ["Si", 0.1667, 0.8333, 0.3968], ["Si", 0.0, 0.0, 0.3968], ["Si", 0.1667, 0.3333, 0.3968], ["Si", 0.3333, 0.6667, 0.3968], ["Si", 0.3333, 0.1667, 0.3968], ["Si", 0.5, 0.5, 0.3968], ["Si", 0.6667, 0.8333, 0.3968], ["Si", 0.5, 1.0, 0.3968], ["Si", 0.6667, 0.3333, 0.3968], ["Si", 0.8333, 0.6667, 0.3968], ["Si", 0.8333, 0.1667, 0.3968], ["C", 0.1667, 0.6667, 0.3824], ["C", 0.3333, 0.0, 0.3824], ["C", 0.1667, 0.1667, 0.3824], ["C", 0.3333, 0.5, 0.3824], ["C", 0.5, 0.8333, 0.3824], ["C", 0.5, 0.3333, 0.3824], ["C", 0.6667, 0.6667, 0.3824], ["C", 0.8333, 0.0, 0.3824], ["C", 0.6667, 0.1667, 0.3824], ["C", 0.8333, 0.5, 0.3824], ["C", 0.0, 0.8333, 0.3824], ["C", 0.0, 0.3333, 0.3824], ["H", 0.1667, 0.6667, 0.3579], ["H", 0.3333, 0.0, 0.3579], ["H", 0.1667, 0.1667, 0.3579], ["H", 0.3333, 0.5, 0.3579], ["H", 0.5, 0.8333, 0.3579], ["H", 0.5, 0.3333, 0.3579], ["H", 0.6667, 0.6667, 0.3579], ["H", 0.8333, 0.0, 0.3579], ["H", 0.6667, 0.1667, 0.3579], ["H", 0.8333, 0.5, 0.3579], ["H", 0.0, 0.8333, 0.3579], ["H", 0.0, 0.3333, 0.3579], ["Si", 0.0035, 0.5005, 0.9999], ["Si", 0.1679, 0.834, 0.9993], ["Si", 0.001, 0.9986, 0.9996], ["Si", 0.1669, 0.3336, 0.0002], ["Si", 0.338, 0.6694, 0.9981], ["Si", 0.3352, 0.1677, 0.9999], ["Si", 0.5012, 0.4999, 0.9998], ["Si", 0.6693, 0.8331, 0.9999], ["Si", 0.5031, 0.9989, 0.9997], ["Si", 0.6676, 0.3334, 0.9996], ["Si", 0.8354, 0.6674, 0.9998], ["Si", 0.8347, 0.1682, 0.0001], ["C", 0.1703, 0.6687, 0.0133], ["C", 0.3361, 0.0007, 0.0133], ["C", 0.168, 0.1661, 0.014], ["C", 0.3345, 0.5014, 0.0134], ["C", 0.5027, 0.8342, 0.0142], ["C", 0.5011, 0.333, 0.0142], ["C", 0.6682, 0.6664, 0.0141], ["C", 0.8358, 0.0008, 0.0137], ["C", 0.6668, 0.1666, 0.0141], ["C", 0.8348, 0.4997, 0.0136], ["C", 0.0022, 0.8338, 0.0143], ["C", 0.0013, 0.3338, 0.0146], ["Si", 0.1675, 0.6671, 0.057], ["Si", 0.3339, 0.0001, 0.0572], ["Si", 0.1668, 0.1663, 0.0574], ["Si", 0.3334, 0.5006, 0.0571], ["Si", 0.5003, 0.8334, 0.0574], ["Si", 0.5001, 0.3331, 0.0575], ["Si", 0.6668, 0.6665, 0.0574], ["Si", 0.8339, 0.0, 0.0573], ["Si", 0.6663, 0.1664, 0.0575], ["Si", 0.8334, 0.4997, 0.0572], ["Si", 0.0004, 0.8334, 0.0575], ["Si", 0.0002, 0.3334, 0.0576], ["C", 0.1667, 0.5, 0.0719], ["C", 0.3333, 0.8333, 0.0719], ["C", 0.1667, 1.0, 0.0719], ["C", 0.3333, 0.3333, 0.0719], ["C", 0.5, 0.6667, 0.0719], ["C", 0.5, 0.1667, 0.0719], ["C", 0.6667, 0.5, 0.0719], ["C", 0.8333, 0.8333, 0.0719], ["C", 0.6667, 1.0, 0.0719], ["C", 0.8333, 0.3333, 0.0719], ["C", 0.0, 0.6667, 0.0719], ["C", 0.0, 0.1667, 0.0719], ["Si", 0.1667, 0.5, 0.1153], ["Si", 0.3333, 0.8333, 0.1153], ["Si", 0.1667, 1.0, 0.1153], ["Si", 0.3333, 0.3333, 0.1153], ["Si", 0.5, 0.6667, 0.1153], ["Si", 0.5, 0.1667, 0.1153], ["Si", 0.6667, 0.5, 0.1153], ["Si", 0.8333, 0.8333, 0.1153], ["Si", 0.6667, 1.0, 0.1153], ["Si", 0.8333, 0.3333, 0.1153], ["Si", 0.0, 0.6667, 0.1153], ["Si", 0.0, 0.1667, 0.1153], ["C", 0.1667, 0.6667, 0.1297], ["C", 0.3333, 0.0, 0.1297], ["C", 0.1667, 0.1667, 0.1297], ["C", 0.3333, 0.5, 0.1297], ["C", 0.5, 0.8333, 0.1297], ["C", 0.5, 0.3333, 0.1297], ["C", 0.6667, 0.6667, 0.1297], ["C", 0.8333, 0.0, 0.1297], ["C", 0.6667, 0.1667, 0.1297], ["C", 0.8333, 0.5, 0.1297], ["C", 0.0, 0.8333, 0.1297], ["C", 0.0, 0.3333, 0.1297], ["Si", 0.1667, 0.6667, 0.1729], ["Si", 0.3333, 0.0, 0.1729], ["Si", 0.1667, 0.1667, 0.1729], ["Si", 0.3333, 0.5, 0.1729], ["Si", 0.5, 0.8333, 0.1729], ["Si", 0.5, 0.3333, 0.1729], ["Si", 0.6667, 0.6667, 0.1729], ["Si", 0.8333, 0.0, 0.1729], ["Si", 0.6667, 0.1667, 0.1729], ["Si", 0.8333, 0.5, 0.1729], ["Si", 0.0, 0.8333, 0.1729], ["Si", 0.0, 0.3333, 0.1729], ["C", 1.0, 0.5, 0.1872], ["C", 0.1667, 0.8333, 0.1872], ["C", 0.0, 0.0, 0.1872], ["C", 0.1667, 0.3333, 0.1872], ["C", 0.3333, 0.6667, 0.1872], ["C", 0.3333, 0.1667, 0.1872], ["C", 0.5, 0.5, 0.1872], ["C", 0.6667, 0.8333, 0.1872], ["C", 0.5, 1.0, 0.1872], ["C", 0.6667, 0.3333, 0.1872], ["C", 0.8333, 0.6667, 0.1872], ["C", 0.8333, 0.1667, 0.1872], ["Si", 1.0, 0.5, 0.2306], ["Si", 0.1667, 0.8333, 0.2306], ["Si", 0.0, 0.0, 0.2306], ["Si", 0.1667, 0.3333, 0.2306], ["Si", 0.3333, 0.6667, 0.2306], ["Si", 0.3333, 0.1667, 0.2306], ["Si", 0.5, 0.5, 0.2306], ["Si", 0.6667, 0.8333, 0.2306], ["Si", 0.5, 1.0, 0.2306], ["Si", 0.6667, 0.3333, 0.2306], ["Si", 0.8333, 0.6667, 0.2306], ["Si", 0.8333, 0.1667, 0.2306], ["C", 0.1667, 0.6667, 0.245], ["C", 0.3333, 0.0, 0.245], ["C", 0.1667, 0.1667, 0.245], ["C", 0.3333, 0.5, 0.245], ["C", 0.5, 0.8333, 0.245], ["C", 0.5, 0.3333, 0.245], ["C", 0.6667, 0.6667, 0.245], ["C", 0.8333, 0.0, 0.245], ["C", 0.6667, 0.1667, 0.245], ["C", 0.8333, 0.5, 0.245], ["C", 0.0, 0.8333, 0.245], ["C", 0.0, 0.3333, 0.245], ["H", 0.1667, 0.6667, 0.2695], ["H", 0.3333, 0.0, 0.2695], ["H", 0.1667, 0.1667, 0.2695], ["H", 0.3333, 0.5, 0.2695], ["H", 0.5, 0.8333, 0.2695], ["H", 0.5, 0.3333, 0.2695], ["H", 0.6667, 0.6667, 0.2695], ["H", 0.8333, 0.0, 0.2695], ["H", 0.6667, 0.1667, 0.2695], ["H", 0.8333, 0.5, 0.2695], ["H", 0.0, 0.8333, 0.2695], ["H", 0.0, 0.3333, 0.2695], ["O", 0.503, 0.9939, 0.9602], ["O", 0.5026, 0.489, 0.9628], ["O", 0.8607, 0.3417, 0.9057], ["O", 0.5076, 0.6782, 0.7458], ["O", 0.1637, 0.9357, 0.7227], ["O", 0.0505, 0.196, 0.8995], ["O", 0.3575, 0.6873, 0.9607], ["O", 0.2442, 0.5383, 0.8378], ["O", 0.2521, 0.1072, 0.7853], ["Hf", 0.488, 0.3557, 0.6936], ["O", 0.9971, 0.4873, 0.6654], ["O", 0.496, 0.9994, 0.6665], ["O", 0.6591, 0.5115, 0.9044], ["O", 0.1548, 0.3276, 0.6645], ["Hf", 0.5444, 0.0455, 0.8075], ["Y", 0.8546, 0.022, 0.8763], ["Hf", 0.524, 0.8207, 0.9326], ["O", 0.0126, 0.5017, 0.9629], ["O", 0.1606, 0.3211, 0.9629], ["O", 0.2049, 0.7652, 0.8431], ["O", 0.2779, 0.2502, 0.8387], ["O", 0.5015, 0.889, 0.8377], ["O", 0.6656, 0.8328, 0.9625], ["O", 0.8256, 0.1732, 0.9631], ["O", 0.5211, 0.7196, 0.8923], ["Y", 0.7247, 0.8631, 0.7609], ["O", 0.6429, 0.3248, 0.6664], ["O", 0.4601, 0.1526, 0.7192], ["Hf", 0.235, 0.9509, 0.8216], ["O", 0.9303, 0.0381, 0.7815], ["O", 0.9911, 0.978, 0.6655], ["O", 0.3296, 0.3193, 0.9076], ["O", 0.3442, 0.841, 0.7193], ["O", 0.9802, 0.1882, 0.7177], ["Hf", 0.0575, 0.3845, 0.6954], ["O", 0.3595, 0.9377, 0.7844], ["O", 0.2054, 0.5252, 0.8939], ["O", 0.7607, 0.8228, 0.842], ["Y", 0.4794, 0.7576, 0.6997], ["Hf", 0.4908, 0.3566, 0.828], ["O", 0.146, 0.3344, 0.7814], ["Hf", 0.4267, 0.2424, 0.7601], ["O", 0.4626, 0.4897, 0.8567], ["O", 0.8658, 0.35, 0.7282], ["O", 0.1728, 0.8478, 0.9614], ["O", 0.5089, 0.1725, 0.9146], ["Hf", 0.1198, 0.5831, 0.8105], ["O", 0.1625, 0.9956, 0.9132], ["O", 0.0088, 0.9965, 0.9613], ["O", 0.3409, 0.1678, 0.6663], ["Hf", 0.3565, 0.729, 0.8662], ["O", 0.0688, 0.7494, 0.7943], ["O", 0.9948, 0.6636, 0.7305], ["O", 0.5879, 0.2689, 0.7886], ["O", 0.6576, 0.3246, 0.9615], ["Hf", 0.9738, 0.7887, 0.6977], ["O", 0.672, 0.8478, 0.6654], ["Y", 0.9144, 0.2369, 0.7658], ["O", 0.6952, 0.0575, 0.7808], ["O", 0.9319, 0.4341, 0.7929], ["Hf", 0.7074, 0.1914, 0.9307], ["O", 0.6314, 0.4156, 0.7277], ["O", 0.783, 0.698, 0.7782], ["O", 0.0531, 0.9502, 0.8305], ["O", 0.8376, 0.8266, 0.8998], ["Hf", 0.1941, 0.7922, 0.7521], ["Hf", 0.1018, 0.1547, 0.8075], ["O", 0.1519, 0.8372, 0.665], ["Hf", 0.8512, 0.0118, 0.6926], ["O", 0.4332, 0.1222, 0.8352], ["Hf", 0.332, 0.9879, 0.9302], ["Hf", 0.3217, 0.9834, 0.6918], ["Hf", 0.8671, 0.7474, 0.8182], ["Hf", 0.3261, 0.4936, 0.757], ["O", 0.3345, 0.1674, 0.9609], ["O", 0.6845, 0.0144, 0.9085], ["O", 0.3621, 0.8456, 0.905], ["Y", 0.6815, 0.1941, 0.7017], ["O", 0.6789, 0.9825, 0.7182], ["O", 0.3565, 0.3457, 0.7297], ["O", 0.236, 0.6373, 0.7731], ["O", 0.019, 0.2123, 0.8429], ["O", 0.8324, 0.1715, 0.6657], ["Hf", 0.5177, 0.3655, 0.9312], ["Hf", 0.0394, 0.5126, 0.9191], ["O", 0.8407, 0.6664, 0.6652], ["O", 0.8504, 0.854, 0.7189], ["Hf", 0.1563, 0.1766, 0.9344], ["O", 0.0168, 0.675, 0.9078], ["O", 0.4986, 0.5045, 0.6656], ["Y", 0.8106, 0.4997, 0.7589], ["O", 0.2256, 0.509, 0.7204], ["O", 0.846, 0.6786, 0.9627], ["Hf", 0.6554, 0.6467, 0.8748], ["O", 0.329, 0.6671, 0.6639], ["Hf", 0.97, 0.8079, 0.9301], ["O", 0.7248, 0.5551, 0.8377], ["O", 0.4448, 0.413, 0.7874], ["Hf", 0.2158, 0.3563, 0.8701]]}, "definitions": "The barrier for holes is the channel's valence edge less the insulator's, and that for electrons is the insulator's conduction edge less the channel's. By our own rule, the glass's valence edge passes over one filled level for every 20 anions, which in oxides usually puts it 0.2 to 0.7 eV under the highest, and with nitrogen can put it further. Its conduction edge passes over up to as many empty levels that are spread over fewer than ten atoms.", "run_times": ["r²SCAN and HSE06 on the channel's crystal (8 atoms): 8 s on 16 vCPUs (Intel Xeon).", "melt, quench and vibrations of the glass with PET-MAD, 6 runs (87 atoms): 1,227 to 1,283 s each on 4 vCPUs (AMD EPYC).", "r²SCAN relaxation of the glass in the DFT code, 6 runs (87 atoms): 89 to 566 s each on 16 vCPUs (AMD EPYC, Intel Xeon).", "levels of the glass in the DFT code, once with HSE06 and twice with dielectric-dependent PBE0, 6 runs (87 atoms): 328 to 394 s each on 16 vCPUs (AMD EPYC).", "melt and quench of the insulator on the channel with PET-MAD, 10 runs (267 atoms): 871 to 2,820 s each on 16 vCPUs (AMD EPYC, Intel Xeon).", "r²SCAN relaxation of the stack in the DFT code, 10 runs (363 atoms): 194 to 399 s each on 16 vCPUs (AMD EPYC, Intel Xeon)."]}